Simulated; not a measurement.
{"formula": "C9H12N4S2", "space_group": "Fdd2", "property": "band gap", "method": {"name": "HSE06, without phonons or spin–orbit coupling, but for the values that name the coupling", "program": "dft", "known_error": "In our tests on crystals of molecules or rare-gas atoms, HSE06's gap was 2 to 4.6 eV narrower than our G₀W₀'s and 3.8 narrower than one measured band gap, though 0.3 above one edge of absorption."}, "notes": ["Coordinates of k are in the reciprocal axes of the conventional cell."], "structure": {"cell": {"a": 13.413, "b": 35.674, "c": 4.359}, "sites": [["C", "8a", 0, 0, 0], ["C", "16b", 0.016, 0.0539, 0.6355], ["C", "16b", 0.0663, 0.3055, 0.8571], ["C", "16b", 0.0895, 0.1024, 0.2913], ["C", "16b", 0.0908, 0.2775, 0.0527], ["H", "16b", -0.0057, 0.3149, 0.7782], ["H", "16b", 0.0199, 0.1003, 0.1636], ["H", "16b", 0.0535, 0.4848, 0.6427], ["H", "16b", 0.045, 0.2583, 0.1801], ["H", "16b", 0.092, 0.1289, 0.4168], ["H", "16b", 0.0974, 0.3511, 0.3843], ["N", "16b", 0.0563, 0.0265, 0.8176], ["N", "16b", 0.0957, 0.071, 0.5022], ["S", "16b", 0.1054, 0.4361, 0.0858]], "relaxed_in": "r²SCAN+rVV10", "starting_structure": "a measured one from the Crystallography Open Database"}, "values": {"band_gap_eV": 4.18, "gap_type": "indirect", "valence_top_at": "Γ", "conduction_bottom_at": "zone-boundary point k = (1, 1, 0)", "least_direct_gap_eV": 4.23, "least_direct_gap_at": "Γ", "band_gap_with_spin_orbit_eV": 4.18}, "ground_state": {"method": "r²SCAN+rVV10", "program": "dft", "energy_above_hull_meV_per_atom": 183, "band_gap_eV": 3.41, "magnetic_order": "none"}, "notes_on_the_results": {"notes": ["Spin–orbit coupling doesn't change the gap in r²SCAN on this structure, and so is taken not to change HSE06's."]}, "run_times": {"this_property": ["HSE06 single point with band energies (54 atoms, 15 k-points, bands at 4 k-points): 35 s on 16 vCPUs (AMD EPYC).", "r²SCAN single point, 2 runs (54 atoms): 10 s (36 k-points) and 22 s (120 k-points) on 16 vCPUs (AMD EPYC).", "r²SCAN single point with band energies, 2 runs (54 atoms, 36 k-points): 14 s (bands at 8 k-points) and 16 s (bands at 32 k-points) on 16 vCPUs (AMD EPYC).", "r²SCAN+SOC single point with band energies (54 atoms, 36 k-points, with a search for the band edges over many further k-points): 94 s on 16 vCPUs (AMD EPYC).", "Together these used 51 vCPU-minutes.", "Of these, the runs added for a study of the band edges with spin–orbit coupling (methods run: r²SCAN, r²SCAN+SOC) used 42 vCPU-minutes.", "A calculation may also rest on runs that weren't added for it."]}}